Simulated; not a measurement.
{"formula": "SrIr2Sn2", "space_group": "P4/nmm", "property": "Mössbauer parameters", "of": {"nucleus": "193Ir"}, "method": {"name": "r²SCAN", "program": "dft", "known_error": "These runs use's own PAW data, which differ from the ground state's."}, "notes": ["Spin–orbit coupling is left out, which can move the gradients at and beside Ir and Sn. In our tests it moved some heavy elements' by next to nothing, and Bi's in Bi₂Se₃ by over half."], "caution": "The crystal's structure or ground state is in some doubt; see the notes after the results.", "structure": {"origin_choice": 2, "cell": {"a": 4.506, "c": 10.946}, "sites": [["Sr", "2c", 0.25, 0.25, 0.2436], ["Ir", "2a", 0.75, 0.25, 0], ["Ir", "2c", 0.25, 0.25, 0.6304], ["Sn", "2b", 0.75, 0.25, 0.5], ["Sn", "2c", 0.25, 0.25, 0.8725]], "relaxed_in": "r²SCAN", "starting_structure": "a calculated one from the Open Quantum Materials Database"}, "values": {"sites": {"Ir1": {"isomer_shift_mm_per_s": -0.77, "quadrupole_splitting_mm_per_s": 1.01, "Vzz_1e21_V_per_m2": 6.54, "asymmetry": 0, "Vzz_axis": "along c"}, "Ir2": {"isomer_shift_mm_per_s": 0.38, "quadrupole_splitting_mm_per_s": -1.6, "Vzz_1e21_V_per_m2": -10.4, "asymmetry": 0, "Vzz_axis": "along c (towards a neighbouring Sn)"}}, "mean_isomer_shift_mm_per_s": -0.19}, "ground_state": {"method": "r²SCAN", "program": "dft", "energy_above_hull_meV_per_atom": 0, "magnetic_order": "none"}, "notes_on_the_results": {"notes": ["The parameters are for atoms at rest. Velocities are for the γ ray of 73 keV. The splitting has the sign of eQVzz, for the ground level's tabulated quadrupole moment Q of +751 mb (Stone, IAEA, INDC(NDS)-0833, 2021). A site's number counts its element's sites in the structure's order.", "By Löwdin's projections in the DFT code, Ir1's d orbitals hold 8.20 electrons, and dxy + dx²−y² − (dxz + dyz)/2 − dz² is −0.23, with z along the axis of Vzz; Ir2's d orbitals hold 8.29 electrons, and dxy + dx²−y² − (dxz + dyz)/2 − dz² is +0.02, with z along the axis of Vzz. These counts move charge from anions to cations, so they compare only between sites with like neighbours, and to about 0.03 electron. A positive imbalance makes Vzz more positive, but uneven p orbitals, which aren't counted, often outweigh it.", "The isomer shift is against Ir metal, from the density at the nucleus by a straight line that is fitted to the measured shifts of 7 sites. So few sites make the known error itself unsure, and five of them are complex ions, which we calculated in salts of our own choice.", "The remaining notes are on the crystal's structure and ground state.", "Learned potentials relaxed some other structures of this formula and put them higher, and DFT didn't calculate them, so one may still be lower."]}, "run_times": {"this_property": ["r²SCAN single point with electric field gradients (10 atoms, 1,690 k-points): 1.7 min on 4 vCPUs (Intel Xeon).", "r²SCAN single point with electric field gradients on a coarser k-mesh as a check (10 atoms, 784 k-points): 68 s on 4 vCPUs (Intel Xeon).", "r²SCAN single point (10 atoms, 384 k-points): 33 s on 4 vCPUs (AMD EPYC).", "Together these used 13 vCPU-minutes."]}}